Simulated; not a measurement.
{"formula": "C4H8AgNO4S2", "space_group": "P2_1/c", "property": "relaxed structure and formation energy", "method": {"name": "r²SCAN+rVV10", "program": "dft", "known_error": "On molecular and organic crystals with hydrogen in our tests, none with a Hubbard U, it put 14 formation energies 0.1 eV per atom below their measured enthalpies, and made volumes 5% too small, on average. Its competing phases and elements may have used any of our builds. Put on one zero, their energies agreed within 0.13 meV per atom in nine of ten, but about one magnetic run in fifty ended in another state."}, "notes": ["The hull is built from a list of measured and predicted phases of these elements, in the same method. Most of those were relaxed by a learned potential and then loosely by DFT, which in a few left the potential's cell as it was.", "In our tests the cohesive energies of 22 transition metals missed by 0.4 eV per atom on average, and a compound carries its elements' errors in proportion.", "The formation energy leaves out zero-point energy, which matters with so much hydrogen.", "An organic compound can lie far above the hull and still keep, since its bonds change only over high barriers.", "The groups are judged by their atoms' distances, and leave out bonds to metals.", "A label such as C1 counts that element's sites, in the structure's order.", "The formation energy is relative to fcc Ag, graphite, O₂ molecules, N₂ molecules, H₂ molecules and orthorhombic S₈.", "Our list of phases has no other structure of this formula, so none was compared.", "r²SCAN+rVV10 puts Cu's and Ag's filled d levels too high, so such a compound's gap is typically 0.6 to 1.1 eV too narrow, and can close."], "structure": {"cell": {"a": 9.29, "b": 6.563, "c": 14.472, "beta": 114.2}, "sites": [["Ag", "4e", 0.2029, 0.218, 0.3322], ["C", "4e", 0.1517, 0.7314, 0.4134], ["C", "4e", 0.2362, 0.7217, 0.2507], ["C", "4e", 0.3238, 0.6731, 0.4526], ["C", "4e", 0.3407, 0.6293, 0.7251], ["O", "4e", 0.0737, 0.243, 0.466], ["O", "4e", 0.1993, 0.1736, 0.6266], ["O", "4e", 0.3225, 0.1637, 0.5273], ["O", "4e", 0.4315, 0.5014, 0.8064], ["N", "4e", 0.197, 0.1938, 0.5406], ["H", "4e", 0.0762, 0.5985, 0.403], ["H", "4e", 0.1271, 0.6617, 0.9626], ["H", "4e", 0.1679, 0.6302, 0.1841], ["H", "4e", 0.2643, 0.5305, 0.6637], ["H", "4e", 0.3555, 0.5642, 0.5149], ["H", "4e", 0.4014, 0.6945, 0.9765], ["H", "4e", 0.4158, 0.7193, 0.6987], ["H", "4e", 0.4811, 0.0785, 0.6431], ["S", "4e", 0.0983, 0.6448, 0.7915], ["S", "4e", 0.3526, 0.544, 0.3504]], "relaxed_in": "r²SCAN+rVV10", "before_relaxation": {"source": "a measured one from the Crystallography Open Database", "space_group": "P2_1/c", "cell": {"a": 9.466, "b": 6.656, "c": 14.774, "beta": 113.72}, "sites": [["Ag", "4e", 0.1993, 0.209, 0.3312], ["C", "4e", 0.1485, 0.7233, 0.4093], ["C", "4e", 0.2395, 0.7103, 0.2533], ["C", "4e", 0.3169, 0.6654, 0.4492], ["C", "4e", 0.3444, 0.6408, 0.7308], ["O", "4e", 0.0795, 0.2376, 0.4687], ["O", "4e", 0.2088, 0.1854, 0.6244], ["O", "4e", 0.3187, 0.1576, 0.5224], ["O", "4e", 0.4259, 0.5129, 0.81], ["N", "4e", 0.2009, 0.1954, 0.5396], ["H", "4e", 0.0852, 0.6049, 0.4023], ["H", "4e", 0.1304, 0.6841, 0.9542], ["H", "4e", 0.1822, 0.6328, 0.1933], ["H", "4e", 0.2821, 0.5599, 0.6742], ["H", "4e", 0.3425, 0.5782, 0.5062], ["H", "4e", 0.3814, 0.7156, 0.9692], ["H", "4e", 0.4176, 0.7154, 0.7131], ["H", "4e", 0.498, 0.0718, 0.6506], ["S", "4e", 0.1004, 0.6586, 0.7899], ["S", "4e", 0.3485, 0.5361, 0.3512]]}}, "values": {"formation_energy_eV_per_atom": -0.275, "energy_above_hull_meV_per_atom": 403, "cohesive_energy_eV_per_atom": 4.03, "band_gap_eV": 2.66, "gap_is_direct": false, "least_direct_gap_eV": 2.7, "density_g_per_cm3": 2.53, "volume_Å3_per_atom": 10.06, "magnetic_order": "none", "covalent_groups_of_non_metals_per_formula_unit": {"C4H8OS2": 1, "NO3": 1}, "dimensions_of_bonding": 1, "is_polar": false, "nearest_neighbours_Å": {"O–H": 0.98, "C–H": 1.09, "O–N": 1.24, "C–S": 1.82, "Ag–S": 2.51}, "neighbours": {"Ag": "3 S (1 at 2.51, 1 at 2.55 and 1 at 2.78 Å) and 3 O (1 at 2.60, 1 at 2.67 and 1 at 2.71 Å) [1 more O at 3.05 Å]", "C1 and C3": "2 H at 1.09 Å (108 to 110° apart), 1 C at 1.51 Å and 1 S at 1.82 Å (C–C–S 107 to 108°)", "C2": "1 H at 1.09 Å, 1 C at 1.53 Å and 2 S at 1.83 and 1.84 Å", "C4": "2 H at 1.09 and 1.10 Å (109° apart), 1 O at 1.41 Å and 1 C at 1.53 Å (O–C–C 114°)", "O1 and O3": "1 N at 1.25 to 1.27 Å and 1 Ag at 2.60 to 2.67 Å (N–O–Ag 95 to 98°)", "O2": "1 N at 1.24 Å", "O4": "1 H at 0.98 Å, 1 C at 1.41 Å and 1 Ag at 2.71 Å (C–O–Ag 101°)", "N": "3 O (1 at 1.24, 1 at 1.25 and 1 at 1.27 Å)", "H1, H2, H3, H4, H5, H6 and H7": "1 C at 1.09 to 1.10 Å", "H8": "1 O at 0.98 Å, facing 1 O at 1.81 Å (O–H···O 164°)", "S1": "2 C at 1.82 and 1.84 Å (99° apart) and 2 Ag at 2.55 and 2.78 Å", "S2": "2 C at 1.82 and 1.83 Å (96° apart) and 1 Ag at 2.51 Å"}, "shortest_distances_of_other_pairs_Å": {"Ag–N": 3.04}, "lowest_mixture_of_other_formulas": [{"formula": "(NH4)4(CO3)(HCO3)2·H2O", "space_group": "Fmm2", "share_of_atoms": 0.463, "formation_energy_eV_per_atom": -0.915, "structure_is_from": "the Materials Project"}, {"formula": "H2O", "space_group": "R-3", "share_of_atoms": 0.225, "formation_energy_eV_per_atom": -1.067, "structure_is_from": "the Materials Project"}, {"formula": "C", "share_of_atoms": 0.163}, {"formula": "AgS2", "space_group": "Pa-3", "share_of_atoms": 0.15, "formation_energy_eV_per_atom": -0.093, "structure_is_by_analogy": true}], "energy_above_that_mixture_meV_per_atom": 403}, "measured": ["Measured at an unlisted temperature: a = 9.466 Å, b = 6.656 Å, c = 14.774 Å and β = 113.72° (Zhang et al., Acta Crystallographica E, 2006; COD 2211221). The relaxed volume is 5.6% smaller. In the measured cell, the relaxed fractional coordinates put every atom but H within 0.14 Å of its measured place, and every H within 0.27 Å. A measured place of H is often rough, above all where it was found with X-rays, which hardly see H and put it too near the atom that it is bonded to.", "Measured: volume 10.65 Å³/atom (296 K, diffraction)."], "notes_on_the_results": {"notes": ["DFT reaches this structure both by itself and after a learned potential has taken the relaxation's first steps. No distortion of lower symmetry was looked for, except any that an order of spins or orbitals brings, so the crystal may be unstable against one.", "Its volume ends 6% smaller than in the measured structure from which it began. The calculation leaves out thermal and zero-point expansion.", "Through its 3 O and 3 S, Ag shares an edge with 1 N, and corners with 2 Ag (Ag–S–Ag 130°). Through its 3 O, N shares an edge with 1 Ag. That count leaves out C.", "The strongest bonds, judged by their lengths, form chains, and the shortest contact between those is O–H at 1.81 Å. Between atoms other than H it is O–O at 2.76 Å.", "No moments survive from a start with parallel spins.", "The band gap is indirect, from Γ to the zone-boundary point k = (0.5, 0, 0). The least direct gap lies at Γ. Here k is in the reciprocal axes of the conventional cell."]}, "run_times": {"relaxation_and_ground_state": ["The learned potential PET-MAD, first guess at the structure, which DFT may not use (80 atoms): 31 s on 4 vCPUs (Intel Xeon).", "r²SCAN+rVV10 single point, 2 runs (80 atoms, 12 k-points, spin-polarised): 12 to 14 s each on 16 vCPUs (AMD EPYC).", "r²SCAN+rVV10 relaxation, 4 runs (80 atoms): from 20 s (50 k-points, 2 steps) to 32 s (12 k-points, 14 steps) on 16 vCPUs, summing to 1.7 min.", "r²SCAN+rVV10 single point with band energies, 2 runs (80 atoms, 12 k-points): 21 s (bands at 20 k-points) and 41 s (bands at 48 k-points) on 16 vCPUs (Intel Xeon).", "Together these used 53 vCPU-minutes."]}}